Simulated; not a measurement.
{"formula": "CaFeTi2N4", "space_group": "Cmcm", "property": "relaxed structure and formation energy", "method": {"name": "r²SCAN", "program": "dft", "known_error": "On magnetic metals in our tests, it missed measured formation enthalpies by 0.08 eV per atom and volumes by 2% on average. Its competing phases and elements may have used any of our builds. Put on one zero, their energies agreed within 0.13 meV per atom in nine of ten, but about one magnetic run in fifty ended in another state."}, "notes": ["A learned potential took the relaxation's first steps, and DFT finished it. No distortion of lower symmetry was looked for, except any that an order of spins or orbitals brings, so the crystal may be unstable against one.", "The hull is built from a list of measured and predicted phases of these elements, in the same method. Most of those were relaxed by a learned potential and then loosely by DFT, which in a few left the potential's cell as it was.", "In our tests the cohesive energies of 22 transition metals missed by 0.4 eV per atom on average, and a compound carries its elements' errors in proportion.", "The states at the Fermi level are averaged over about 0.1 eV.", "A label such as N1 counts that element's sites, in the structure's order.", "Our list of phases has no other structure of this formula, so none was compared.", "r²SCAN can give a metal moments that are too large, or that the real one lacks, and can choose the wrong order."], "caution": "Some of these results are doubtful; see the notes after them.", "values": {"formation_energy_eV_per_atom": -1.294, "energy_above_hull_meV_per_atom": 56, "cohesive_energy_eV_per_atom": 5.7, "band_gap_eV": 0.0, "states_at_fermi_level_per_eV_per_atom": 0.31, "unenhanced_sommerfeld_coefficient_mJ_per_K2_per_mol_of_atoms": 0.72, "density_g_per_cm3": 4.72, "volume_Å3_per_atom": 10.9, "magnetic_order": "antiferromagnetic", "kind_of_order_is_decided_in_this_method": true, "net_moment_μB_per_formula_unit": 0.0, "dimensions_of_bonding": 3, "is_polar": false, "nearest_neighbours_Å": {"Fe–N": 1.84, "Ti–N": 1.93, "Ca–N": 2.37}, "neighbours": {"Ca": "8 N (2 at 2.37, 4 at 2.56 and 2 at 2.93 Å) and 3 Fe (1 at 2.82 and 2 at 2.89 Å) [1 more N at 3.47 Å]", "Fe": "4 N (2 at 1.84 and 2 at 1.89 Å) and 4 Ti at 2.76 Å [FeN₄ tetrahedron]", "Ti": "6 N at 1.93 to 2.39 Å, 2 Fe at 2.76 Å and 5 Ti (1 at 2.89, 2 at 3.05 and 2 at 3.06 Å) [TiN₆ octahedron, uneven bonds, angles 82 to 102°]", "N1": "4 Ti at 2.11 Å and 2 Ca at 2.93 Å", "N2": "2 Fe at 1.84 Å (113° apart), 2 Ca at 2.37 Å and 2 Ti at 2.39 Å", "N3": "1 Fe at 1.89 Å, 3 Ti (1 at 1.93 and 2 at 2.20 Å) and 2 Ca at 2.56 Å"}, "shortest_distances_of_other_pairs_Å": {"Ca–Ca": 3.06, "Fe–Fe": 3.06, "Ca–Ti": 3.48}, "lowest_mixture_of_other_formulas": [{"formula": "CaTiN2", "space_group": "Pmmn", "share_of_atoms": 0.5, "formation_energy_eV_per_atom": -1.64}, {"formula": "Ti8N9", "space_group": "P-1", "share_of_atoms": 0.266, "formation_energy_eV_per_atom": -1.872, "structure_is_from": "our own calculations"}, {"formula": "FeN", "space_group": "F-43m", "share_of_atoms": 0.214, "formation_energy_eV_per_atom": -0.15, "structure_is_from": "the Materials Project"}, {"formula": "Fe8N", "space_group": "I4/mmm", "share_of_atoms": 0.02, "formation_energy_eV_per_atom": -0.06, "structure_is_from": "the Materials Project"}], "energy_above_that_mixture_meV_per_atom": 56}, "structure": {"cell": {"a": 3.064, "b": 10.546, "c": 10.797}, "sites": [["Ca", "4c", 0, 0.1084, 0.25], ["Fe", "4c", 0, 0.8407, 0.25], ["Ti", "8f", 0, 0.3686, 0.0386], ["N", "4a", 0, 0, 0], ["N", "4c", 0, 0.4372, 0.25], ["N", "8f", 0, 0.2634, 0.6078]], "relaxed_in": "r²SCAN", "before_relaxation": {"source": "a calculated one from the Alexandria database", "space_group": "Cmcm", "cell": {"a": 3.067, "b": 10.568, "c": 10.657}, "sites": [["Ca", "4c", 0, 0.1062, 0.25], ["Fe", "4c", 0, 0.8396, 0.25], ["Ti", "8f", 0, 0.3678, 0.0415], ["N", "4a", 0, 0, 0], ["N", "4c", 0, 0.4287, 0.25], ["N", "8f", 0, 0.2639, 0.6109]]}}, "notes_on_the_results": {"notes": ["Through its 8 N, Ca shares faces with 2 Ca, edges with 3 Fe and 10 Ti, and corners with 2 Ca, 2 Fe and 4 Ti. Through its 4 N, Fe shares edges with 3 Ca and 4 Ti, and corners with 2 Ca, 2 Fe (Fe–N–Fe 113°) and 2 Ti. Through its 6 N, Ti shares edges with 5 Ca, 2 Fe and 5 Ti, and corners with 2 Ca, 1 Fe and 3 Ti (Ti–N–Ti 145 to 180°).", "The formation energy is relative to fcc Ca, ferromagnetic bcc Fe, ω-Ti (lower in r²SCAN than its usual form) and N₂ molecules.", "In its magnetic order, a distortion shifts atoms by up to 0.02 Å, which is averaged out in the structure that is given.", "Without a U, r²SCAN may turn an insulating nitride with moments into a metal: in our tests HSE06 opened a gap of over 0.3 eV in 12 of 40 such metals."]}, "run_times": {"relaxation_and_ground_state": ["The learned potential PET-OMat, first guess at the structure, which DFT may not use (16 atoms): 13 s on 4 vCPUs (AMD EPYC).", "r²SCAN single point, 2 runs (16 atoms): 12 s (80 k-points, spin-polarised) and 17 s (324 k-points, light settings) on 4 vCPUs.", "r²SCAN single point, 19 runs (spin-polarised): from 8 s (16 atoms, 300 k-points, light settings) to 66 s (64 atoms, 80 k-points, light settings) on 16 vCPUs (AMD EPYC), summing to 9.8 min.", "r²SCAN relaxation, 6 runs: from 15 s (16 atoms, 240 k-points, 8 steps) to 81 s (32 atoms, 120 k-points, spin-polarised, 6 steps) on 16 vCPUs, summing to 4.5 min.", "r²SCAN single point with band energies (32 atoms, 320 k-points, bands at 210 k-points, spin-polarised): 1.9 min on 16 vCPUs (AMD EPYC).", "Together these used 4.4 vCPU-hours."]}}